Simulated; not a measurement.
{"formula": "Ba2ZnSc(BO3)3", "space_group": "P-1", "property": "Seebeck coefficient against doping and temperature", "of": {"carriers": "electrons"}, "method": {"name": "Boltzmann equation at a constant relaxation time, on HSE06's bands with spin–orbit coupling, as our own script fitted them to its levels and r²SCAN's", "program": "The DFT code and BoltzTraP2 26.3.1", "known_error": "In our only tests with gaps over 1 eV in r²SCAN, on three oxides and TiCoSb, whose gaps reach 2.2 eV, it fell short of all 14 measured coefficients, typically by a third."}, "notes": ["BoltzTraP2 interpolated the bands from 147 k-points that symmetry leaves distinct, and misses further points near the edges by about 2 meV.", "Each mass is that of one parabolic band with as many electrons and the same conductivity or Seebeck coefficient.", "The values without an axis are for grains of all orientations side by side. In so low a symmetry the axes are the conductivity's principal ones, which are found anew at each doping and temperature.", "While one sign of carrier conducts, the coefficient depends on how the relaxation time changes with energy, and not on its length. The second set of values has scattering in proportion to the density of states, which in doped crystals missed measurements by more, nearly always falling short, and sometimes had the wrong sign.", "The highest power factor is sought among the dopings of 10¹⁷ to 10²¹ per cm³ that give the coefficient the carriers' own sign, and leave the Fermi level within 0.5 eV of the gap.", "Doping only moves the Fermi level in the static crystal's bands, which is crude at 10²¹ per cm³. Phonon drag and polarons are left out, and whether the crystal can be so doped or so heated isn't calculated.", "The remaining notes are on the crystal's structure and ground state.", "The gap in r²SCAN is typically 20 to 30% too narrow, by our tests."], "structure": {"cell": {"a": 6.434, "b": 8.354, "c": 9.123, "alpha": 112.25, "beta": 103.51, "gamma": 102.35}, "sites": [["Ba", "2i", 0.0511, 0.3689, 0.2645], ["Ba", "2i", 0.2411, 0.9076, 0.2971], ["Zn", "2i", 0.4047, 0.2171, 0.0263], ["Sc", "2i", 0.3172, 0.3277, 0.6549], ["B", "2i", 0.1672, 0.9683, 0.6762], ["B", "2i", 0.2763, 0.521, 0.9852], ["B", "2i", 0.4477, 0.6885, 0.62], ["O", "2i", 0.0137, 0.1767, 0.4548], ["O", "2i", 0.1426, 0.3802, 0.8277], ["O", "2i", 0.1705, 0.0058, 0.8376], ["O", "2i", 0.2776, 0.548, 0.6088], ["O", "2i", 0.3091, 0.6998, 0.0104], ["O", "2i", 0.3273, 0.0759, 0.6454], ["O", "2i", 0.3716, 0.4823, 0.1155], ["O", "2i", 0.3857, 0.1902, 0.2266], ["O", "2i", 0.4559, 0.7055, 0.4767]], "relaxed_in": "r²SCAN", "starting_structure": "a calculated one from the Open Quantum Materials Database"}, "values": {"net_doping_per_cm3": [1e+18, 1e+19, 1e+20, 1e+21], "seebeck_coefficient_microvolt_per_K": {"300 K": [-429, -237, -87, -7], "600 K": [-524, -328, -149, -19], "900 K": [-578, -380, -192, -39]}, "seebeck_coefficient_with_scattering_by_density_of_states_microvolt_per_K": {"300 K": [-375, -187, -53, 26], "600 K": [-467, -272, -99, 40], "900 K": [-518, -322, -135, 27]}, "seebeck_coefficient_by_axis_microvolt_per_K": {"best conducting": {"300 K": [-430, -238, -92, -12], "600 K": [-531, -336, -159, -26], "900 K": [-588, -391, -203, -46]}, "second": {"300 K": [-430, -238, -88, -11], "600 K": [-528, -332, -154, -23], "900 K": [-583, -386, -198, -42]}, "third": {"300 K": [-426, -234, -77, 55], "600 K": [-508, -311, -126, 31], "900 K": [-550, -352, -159, -2]}}, "conductivity_over_relaxation_time_1e18_per_ohm_m_s": {"300 K": [0.045, 0.44, 4.1, 22], "600 K": [0.041, 0.41, 3.9, 20], "900 K": [0.036, 0.36, 3.4, 17]}, "conductivity_over_relaxation_time_by_axis_1e18_per_ohm_m_s": {"best conducting": {"300 K": [0.052, 0.51, 4.9, 35], "600 K": [0.05, 0.49, 4.8, 30], "900 K": [0.046, 0.45, 4.4, 25]}, "second": {"300 K": [0.045, 0.45, 4.2, 27], "600 K": [0.043, 0.42, 4.1, 24], "900 K": [0.038, 0.38, 3.6, 20]}, "third": {"300 K": [0.037, 0.36, 3.2, 4.6], "600 K": [0.032, 0.32, 2.8, 5.7], "900 K": [0.025, 0.25, 2.2, 6.1]}}, "fermi_level_above_the_conduction_band_bottom_eV": {"300 K": [-0.06, 0.0, 0.12, 0.43], "600 K": [-0.19, -0.06, 0.1, 0.4], "900 K": [-0.33, -0.15, 0.05, 0.36]}, "conductivity_mass_in_electron_masses": {"300 K": [0.63, 0.64, 0.69, 1.3], "600 K": [0.68, 0.69, 0.72, 1.4], "900 K": [0.77, 0.78, 0.83, 1.7]}, "seebeck_mass_in_electron_masses": {"300 K": [0.61, 0.61, 0.66, 0.23], "600 K": [0.63, 0.64, 0.65, 0.32], "900 K": [0.64, 0.64, 0.64, 0.44]}, "highest_power_factor_over_relaxation_time_1e10_W_per_m_K2_s": {"300 K": 3.2, "600 K": 8.7, "900 K": 13}, "doping_at_that_power_factor_per_cm3": {"300 K": 5e+19, "600 K": 1e+20, "900 K": 1e+20}, "seebeck_coefficient_at_that_power_factor_microvolt_per_K": {"300 K": -127, "600 K": -141, "900 K": -166}, "gap_of_these_bands_eV": 6.0}, "ground_state": {"method": "r²SCAN", "program": "dft", "energy_above_hull_meV_per_atom": 0, "magnetic_order": "none"}, "notes_on_the_results": {"notes": ["The bands are r²SCAN's, corrected by a fit to HSE06's own levels at 37 k-points. Near the edges the fit misses a point that is left out of it by about 8 meV, on average.", "The bands have a gap of 6.00 eV, against a gap of 4.80 eV in r²SCAN with spin–orbit coupling.", "Within 0.3 eV of their bottom, the conduction bands have minima at Γ (one valley)."]}, "run_times": {"this_property": ["r²SCAN+SOC single point with band energies, 6 runs (32 atoms, 36 k-points): from 49 s (bands at 7 k-points) to 95 s (bands at 53 k-points) on 16 vCPUs (Intel Xeon), summing to 7.0 min.", "Gaussian-process model of a hybrid's correction to the bands, 3 runs: 2 to 5 s each on 4 vCPUs (Intel Xeon), summing to 10 s.", "HSE06+SOC single point with band energies, 5 runs (32 atoms, 12 k-points, bands at 6 k-points, light settings): 80 s to 2.1 min each on 32 vCPUs (Intel Xeon), summing to 9.0 min.", "BoltzTraP2, band interpolation and Boltzmann transport (32 atoms, 25 bands, 147 irreducible k-points): 18 s on 4 vCPUs (Intel Xeon).", "BoltzTraP2, band interpolation and search for valleys (32 atoms, 25 bands, 147 irreducible k-points): 6 s on 4 vCPUs (Intel Xeon).", "Together these used 6.7 vCPU-hours."]}}